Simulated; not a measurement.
{"formula": "In3(PO4)2", "space_group": "I-43d", "property": "orbital make-up of the electronic states", "method": {"name": "r²SCAN, with Löwdin's projections of the states", "program": "our DFT code", "known_error": "In our tests on 61 crystals, our DFT code and VASP agreed within 0.05 eV on a centre and 1 point on a share nine times in ten, but another choice of orbitals often changes a share by 10 to 60% of itself, and typically moves a centre by 0.1 eV, or by 0.3 for an early metal's d and 0.7 for a metal's p."}, "notes": ["Our DFT code projects the states on free atoms' orbitals, made orthogonal by Löwdin's method, and our own script averages over energy, so counts and shares are approximate.", "A shell's centre is the mean energy of the middle 80% of its filled states, over all its element's atoms, and its marks are the means around their 10% and 90% points. Its count includes its share of the bonds, so a formally empty shell has one too.", "What a shell has below the lowest energy that is counted, as in the 2s bands of N, O and F, is left out, so its count can be short.", "Energies are from the valence-band top, and states are counted down to −12 eV, or −17 for In 5s. A shell may have gaps between its marks, so its centre is a mean and needn't be a level. Weight in a distant band can pull a mark far out, and the centre too.", "The shares of the highest filled and the lowest empty state are means over any states that are degenerate with them. Those within 0.3 eV can differ, since a flatter band nearby can outweigh that state.", "The rest of the states lies in shells that aren't named, such as most elements' outer s, or in no orbital, as between the atoms.", "These states are calculated without spin–orbit coupling, which would split In 5p.", "The remaining notes are on the crystal's structure and ground state.", "The gap in r²SCAN is typically 20 to 30% too narrow, by our tests."], "structure": {"cell": {"a": 11.165}, "sites": [["In", "24d", 0.2558, 0, 0.25], ["P", "16c", 0.0452, 0.0452, 0.0452], ["O", "16c", 0.214, 0.214, 0.214], ["O", "48e", 0.0376, 0.3812, 0.1263]], "relaxed_in": "r²SCAN", "starting_structure": "a measured one from the Crystallography Open Database"}, "values": {"filled_shells": {"In 5s": {"electrons_per_atom": 0.9, "centre_eV": -3.83, "lower_mark_eV": -7.8, "upper_mark_eV": -0.2}, "In 5p": {"electrons_per_atom": 1.0, "centre_eV": -3.46, "lower_mark_eV": -7.0, "upper_mark_eV": -0.2}, "P 3p": {"electrons_per_atom": 1.0, "centre_eV": -5.69, "lower_mark_eV": -6.8, "upper_mark_eV": -3.6}, "O 2p": {"electrons_per_atom": 5.0, "centre_eV": -3.47, "lower_mark_eV": -6.8, "upper_mark_eV": -1.3}}, "shares_within_0.3_eV_of_the_valence_band_top_percent": {"O 2p": 43, "In 5s": 28, "In 5p": 24, "P 3p": 1, "the rest": 5}, "shares_within_0.3_eV_of_the_conduction_band_bottom_percent": {"In 5s": 62, "O 2p": 13, "In 5p": 9, "P 3p": 3, "the rest": 13}, "shares_of_the_highest_filled_state_percent": {"O 2p": 43, "In 5s": 28, "In 5p": 25, "P 3p": 1, "the rest": 4}, "shares_of_the_lowest_empty_state_percent": {"In 5s": 59, "In 5p": 12, "O 2p": 10, "P 3p": 3, "the rest": 16}}, "ground_state": {"method": "r²SCAN", "program": "our DFT code", "energy_above_hull_meV_per_atom": 0, "magnetic_order": "none"}, "run_times": {"this_property": ["Our DFT code, r²SCAN single point with density of states (52 atoms, 4×4×4 k-mesh, 7×7×7 k-mesh for the density of states): 2.0 min on 16 vCPUs (AMD EPYC)."]}}